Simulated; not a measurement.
{"formula": "FeCl2", "space_group": "C2/m", "property": "an insulator's onset of absorption, refractive index and limiting solar efficiency", "method": {"name": "an absorption spectrum, starting from the crystal as relaxed in r²SCAN+U+rVV10 (U = 2.5 eV on Fe)", "program": "dft", "settings": {"gap": "own", "wavelength": 589, "thickness": 500}, "run_in": "r²SCAN+U+rVV10", "by_quantity": ["optical gap: r²SCAN+U+rVV10 with independent particles and r²SCAN+U+rVV10's gap, where absorption reaches 1 per μm; by direct transitions alone, 0.64 eV above the indirect gap", "birefringence: r²SCAN+U+rVV10 with independent particles and r²SCAN+U+rVV10's gap, at 589 nm; in size", "birefringence: r²SCAN+U+rVV10 with independent particles and r²SCAN+U+rVV10's gap, at long wavelengths; in size", "electronic permittivity: r²SCAN+U+rVV10 with independent particles and r²SCAN+U+rVV10's gap; a mean over directions", "refractive index: r²SCAN+U+rVV10 with independent particles and r²SCAN+U+rVV10's gap, at 589 nm; a mean over directions", "refractive index: r²SCAN+U+rVV10 with independent particles and r²SCAN+U+rVV10's gap, at long wavelengths; a mean over directions"], "in_general": "Direct transitions are summed as independent particles, usually on r²SCAN's bands, and all are moved by one shift, to the chosen method's least direct gap. Excitons, local fields, phonons and spin–orbit coupling are left out. Abbe numbers are typically a quarter too high, and absorption near the edge is often only half the measured. The DFT code gives the shifted dielectric function and the gap's transitions, from few k-points, since it interpolates by k·p theory. Our own scripts work out the absorption, indices, Kane energy and a film's limiting efficiency under NREL's ASTM G173 spectrum.", "caveats": ["Iron's U was chosen here to suit measured enthalpies, one measured voltage and the measured band gap of Fe₂O₃."]}, "notes": ["In a magnet one shift for all transitions is crude, and those within an ion's own shell, which colour many such crystals, are missing. Local fields would lower the index and the absorption most for light polarised perpendicular to its layers."], "values": {"photon_energy_at_which_absorption_reaches_1_per_μm_in_eV": "3.23 (by direct transitions alone, 0.64 eV above the indirect gap)", "height_of_the_onset_of_absorption_above_the_band_gap_in_eV": 0.64, "Kane_energy_of_the_transition_across_the_least_direct_gap_in_eV": 0.0, "spread_of_the_onset_of_absorption_between_polarisations_in_eV": null, "absorption_coefficient_at_589_nm_in_per_μm": 0, "limiting_solar_efficiency_of_a_film_500_nm_thick_in_%": 3.4, "refractive_index_at_589_nm": 1.97, "refractive_index_at_589_nm_if_that_lies_below_the_direct_gap": 1.97, "long-wave_refractive_index_by_independent_particles": 1.92, "electronic_permittivity_by_independent_particles": 3.7, "birefringence_at_589_nm": 0.106, "birefringence_at_589_nm_if_that_lies_below_the_direct_gap": 0.106, "long-wave_birefringence_by_independent_particles": 0.09, "Abbe_number": null}, "structure": {"cell": {"a": 6.283, "b": 3.543, "c": 6.211, "beta": 110.34}, "sites": [["Fe", "2a", 0, 0, 0], ["Cl", "4i", 0.2529, 0, 0.7629]], "relaxed_in": "r²SCAN+U+rVV10 (U = 2.5 eV on Fe)", "starting_structure": "a calculated one from the Materials Project"}, "notes_on_the_results": {"notes": ["Optical spectrum by independent particles, in the DFT code with r²SCAN+U+rVV10, without excitons, local fields, phonons or spin–orbit coupling. The least direct gap is the same as in r²SCAN+U+rVV10, 2.64 eV. The band gap in r²SCAN+U+rVV10 is 2.59 eV, and without phonons nothing is absorbed between the two.", "The transition across r²SCAN+U+rVV10's least direct gap is forbidden or nearly so: its Kane energy 2|p|²/m is under 0.01 eV. The first one at that point whose mean Kane energy is 1 eV or more lies 2.41 eV higher.", "Averaged over polarisations, absorption reaches 1 per μm (10⁴ cm⁻¹) at 3.23 eV, which is 0.64 eV above the band gap of 2.59 eV, and 10 per μm at 4.84 eV. At 589 nm (2.10 eV) there is none. Direct absorption that is under 1 per μm, but can still matter in a thick piece, begins at the least direct gap of 2.64 eV.", "Some polarisation reaches 1 per μm at 2.82 eV, but from 2.99 to 3.20 eV none does, and only at 3.56 eV do they all. So no spread is given. The first polarisation lies along b and the last at 45° from c, 90° apart. In between, the strongest absorption falls back to 0.26 per μm, at 3.18 eV.", "Up to 10 eV, the mean ε₂ has peaks of 2.1 at 5.8 eV, 5.3 at 8.1 eV and 5.1 at 9.4 eV.", "With the ions held, the mean permittivity is 3.70 in the static limit, for a long-wave index of 1.92 and a birefringence of 0.090. At 589 nm the mean refractive index is 1.97 (1.91 nearly perpendicular to the ab plane, 1.99 at 6° from a and 2.02 along b), with a birefringence of 0.106. The mean index rises by 0.0431 from 656 to 486 nm, for an Abbe number of 22.6, which doesn't count, since the crystal absorbs at or near those wavelengths.", "Sunlight (AM1.5G) offers 5.1 mA/cm² above the band gap of 2.59 eV, of which a film 500 nm thick on a mirror, with no reflection at its front, absorbs 1.7 by direct transitions. With only the radiative loss of a perfect absorber with that gap, the film's efficiency would be 3.4%."]}, "run_times": {"this_calculation": ["r²SCAN+U+rVV10 single point with independent-particle optics, 2 runs (6 atoms, 324 k-points, spin-polarised): 10 s (1 k-point for the optics, 22 empty bands) and 3.2 min (36 empty bands) on 16 vCPUs."]}}